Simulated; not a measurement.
{"formula": "BaNi4O8", "space_group": "R-3m", "property": "infrared spectrum", "method": {"name": "r²SCAN+U (U = 2.4 eV on Ni), from the harmonic vibrations at Γ and the Born charges, with those charges from Berry phases, and with the electronic permittivity in HSE06", "program": "dft", "known_error": "In our tests of r²SCAN on 200 measured infrared and Raman lines of 41 crystals, half of the frequencies were within 1.6% and nine in ten within 7%, soft ones worst, but no intensity was compared with a measurement; none of those tests was on a magnet."}, "notes": ["In our tests HSE06's electronic permittivity was 5% below the measured one in MnO, and 7 to 25% below PBEsol+U's in four oxides.", "By symmetry, the optical modes are 3A1g + 4Eg, seen in Raman spectra alone; 6A2u + 8Eu, seen in infrared spectra alone; and 2A1u + A2g, seen in neither.", "The magnetic order has less symmetry than the atoms, and the modes are averaged over its domains, so any splitting that it causes is left out.", "The lines are at their harmonic, transverse frequencies. Stability away from Γ wasn't calculated. Intensities are areas, averaged over directions and for a mole of the formula as it's written. A relative one has the largest as 100, and is null where symmetry forbids the line. Brackets give the direction of the field that is absorbed. Only the main shares of the kinetic energy are given. A line with no motion named may still stretch bonds.", "The remaining notes are on the crystal's structure and ground state.", "In our tests on oxides of divalent Mn or Ni, the gap in r²SCAN with a U was mostly too narrow, by up to 1.8 eV.", "r²SCAN+U can choose the wrong magnetic order, or give one to a crystal that really has none."], "structure": {"cell": {"a": 5.674, "c": 19.098}, "sites": [["Ba", "3a", 0, 0, 0], ["Ni", "3b", 0, 0, 0.5], ["Ni", "9d", 0.5, 0, 0.5], ["O", "6c", 0, 0, 0.2167], ["O", "18h", 0.1565, 0.8435, 0.1151]], "relaxed_in": "r²SCAN+U (U = 2.4 eV on Ni)", "starting_structure": "a calculated one from the Materials Project"}, "values": {"infrared_active_lines": 14, "strongest_line_cm-1": 532, "its_intensity_km_per_mol": 3881, "total_intensity_km_per_mol": 7231, "highest_polar_longitudinal_frequency_cm-1": 670, "lines": [{"frequency_cm-1": 65, "symmetry": "Eu (⊥ c)", "relative_intensity": 2, "raman_active": false, "kinetic_energy": "Ba 72%, Ni 19%"}, {"frequency_cm-1": 152, "symmetry": "A2u (∥ c)", "relative_intensity": 6, "raman_active": false, "kinetic_energy": "Ba 71%, Ni 18%"}, {"frequency_cm-1": 190, "symmetry": "A2u (∥ c)", "relative_intensity": 0, "raman_active": false, "kinetic_energy": "Ni 92%"}, {"frequency_cm-1": 252, "symmetry": "Eu (⊥ c)", "relative_intensity": 0, "raman_active": false, "kinetic_energy": "Ni 80%, O 20%"}, {"frequency_cm-1": 263, "symmetry": "A1u", "relative_intensity": null, "raman_active": false, "kinetic_energy": "Ni 66%, O 34%"}, {"frequency_cm-1": 272, "symmetry": "Eu (⊥ c)", "relative_intensity": 0, "raman_active": false, "kinetic_energy": "Ni 75%, O 25%"}, {"frequency_cm-1": 393, "symmetry": "Eu (⊥ c)", "relative_intensity": 6, "raman_active": false, "kinetic_energy": "Ni 83%, O 17%"}, {"frequency_cm-1": 411, "symmetry": "Eg", "relative_intensity": null, "raman_active": true, "kinetic_energy": "O 100%"}, {"frequency_cm-1": 429, "symmetry": "A2u (∥ c)", "relative_intensity": 0, "raman_active": false, "kinetic_energy": "Ni 68%, O 31%"}, {"frequency_cm-1": 438, "symmetry": "A1g", "relative_intensity": null, "raman_active": true, "kinetic_energy": "O 100%"}, {"frequency_cm-1": 453, "symmetry": "Eg", "relative_intensity": null, "raman_active": true, "kinetic_energy": "O 100%"}, {"frequency_cm-1": 483, "symmetry": "A2g", "relative_intensity": null, "raman_active": false, "kinetic_energy": "O 100%", "motion": "stretches Ni–O"}, {"frequency_cm-1": 500, "symmetry": "Eg", "relative_intensity": null, "raman_active": true, "kinetic_energy": "O 100%", "motion": "stretches Ni–O"}, {"frequency_cm-1": 517, "symmetry": "Eu (⊥ c)", "relative_intensity": 48, "raman_active": false, "kinetic_energy": "O 81%, Ni 19%", "motion": "stretches Ni–O"}, {"frequency_cm-1": 532, "symmetry": "A1u", "relative_intensity": null, "raman_active": false, "kinetic_energy": "O 66%, Ni 34%", "motion": "stretches Ni–O"}, {"frequency_cm-1": 532, "symmetry": "Eu (⊥ c)", "relative_intensity": 100, "raman_active": false, "kinetic_energy": "O 69%, Ni 31%", "motion": "stretches Ni–O"}, {"frequency_cm-1": 539, "symmetry": "Eu (⊥ c)", "relative_intensity": 0, "raman_active": false, "kinetic_energy": "O 90%", "motion": "stretches Ni–O"}, {"frequency_cm-1": 547, "symmetry": "A2u (∥ c)", "relative_intensity": 3, "raman_active": false, "kinetic_energy": "O 73%, Ni 27%", "motion": "stretches Ni–O"}, {"frequency_cm-1": 570, "symmetry": "Eg", "relative_intensity": null, "raman_active": true, "kinetic_energy": "O 100%", "motion": "stretches Ni–O"}, {"frequency_cm-1": 580, "symmetry": "A2u (∥ c)", "relative_intensity": 0, "raman_active": false, "kinetic_energy": "O 88%", "motion": "stretches Ni–O"}, {"frequency_cm-1": 583, "symmetry": "A1g", "relative_intensity": null, "raman_active": true, "kinetic_energy": "O 100%"}, {"frequency_cm-1": 590, "symmetry": "A1g", "relative_intensity": null, "raman_active": true, "kinetic_energy": "O 100%"}, {"frequency_cm-1": 610, "symmetry": "Eu (⊥ c)", "relative_intensity": 12, "raman_active": false, "kinetic_energy": "O 63%, Ni 37%", "motion": "stretches Ni–O"}, {"frequency_cm-1": 650, "symmetry": "A2u (∥ c)", "relative_intensity": 6, "raman_active": false, "kinetic_energy": "O 63%, Ni 37%", "motion": "stretches Ni–O"}]}, "ground_state": {"method": "r²SCAN+U", "program": "dft", "energy_above_hull_meV_per_atom": 48, "magnetic_order": "antiferromagnetic"}, "notes_on_the_results": {"notes": ["The Born charges, as means over directions and each element's atoms, are 2.82 for Ba, 2.53 for Ni and −1.62 for O."]}, "run_times": {"this_property": ["r²SCAN+U finite-difference Γ-point phonons with their ground state (26 atoms, 120 k-points, spin-polarised): 79 min on 16 vCPUs (AMD EPYC).", "r²SCAN+U single point with Berry-phase polarisation, 24 runs (26 atoms, 196 k-points, spin-polarised): 2.9 to 15 min each on 16 vCPUs, summing to 2.9 h.", "HSE06 single point (26 atoms, 30 k-points, spin-polarised): 7.8 min on 16 vCPUs (AMD EPYC).", "HSE06 DFPT permittivity and Born charges with their ground state (26 atoms, 30 k-points, spin-polarised): 62 min on 32 vCPUs (AMD EPYC).", "Together these used 103 vCPU-hours."]}}